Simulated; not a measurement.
{"formula": "Ba2SrSiO", "space_group": "P4/mmm", "property": "band gap", "method": {"name": "HSE06, without phonons or spin–orbit coupling", "program": "dft", "known_error": "In our tests HSE06 closed several narrow gaps, of up to 0.3 eV, and an optical one of 0.75 eV. A zero can also be false where the real crystal has a lower symmetry."}, "notes": ["The calculation keeps the crystal's symmetry, so it could miss a gap that needs orbitals or charges to order, or atoms to pair."], "caution": "The crystal's structure or ground state is in some doubt; see the notes after the results.", "structure": {"cell": {"a": 5.31, "c": 5.103}, "sites": [["Ba", "2e", 0, 0.5, 0.5], ["Sr", "1a", 0, 0, 0], ["Si", "1c", 0.5, 0.5, 0], ["O", "1b", 0, 0, 0.5]], "relaxed_in": "r²SCAN+rVV10", "starting_structure": "a calculated one from the Alexandria database"}, "values": {"band_gap_eV": 0.0}, "ground_state": {"method": "r²SCAN+rVV10", "program": "dft", "energy_above_hull_meV_per_atom": 78, "band_gap_eV": 0.0, "magnetic_order": "none"}, "notes_on_the_results": {"notes": ["The bands touch, cross or nearly do, so any gap is under 0.05 eV.", "The band edges aren't followed once the gap has closed, so how far the bands overlap or have crossed is unknown.", "The remaining notes are on the crystal's structure and ground state.", "The ground state's bands, in r²SCAN+rVV10, touch or overlap only slightly, and that functional can close a real gap."]}, "run_times": {"this_property": ["HSE06 single point with band energies, 3 runs (5 atoms, 108 k-points): from 10 s (bands at 2 k-points) to 11 s (bands at 7 k-points) on 16 vCPUs (AMD EPYC), summing to 31 s."]}}